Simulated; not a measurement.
{"formula": "Ag2CdSiTeS3", "space_group": "Cm", "property": "large polarons", "method": {"name": "r²SCAN, by Fröhlich's model and Feynman's solution of it, from the band masses, the Born charges and the vibrations at Γ", "program": "dft", "known_error": "In our tests on six simple semiconductors and halides, the electrons' coupling lay within 20% of the value that follows from measurements in five (listed by Devreese, arXiv:cond-mat/0004497) and was half of it in CuCl (whose measured phonon we took from memory), and holes, edges of d or f bands and compounds of Pb, Bi or Po weren't tested."}, "notes": ["Spin–orbit coupling is left out. Where an edge is made of the levels of Te, other than s levels, it can change that carrier's mass severalfold, and the other values change with the mass.", "Masses are in electron masses, at the polar phonons' energy from each band edge, and α is the Fröhlich coupling. The model leaves out short-range forces, which can trap a carrier whatever its α.", "Here k is in the reciprocal vectors of the cell that is given.", "The remaining notes are on the crystal's structure and ground state.", "r²SCAN puts Cu's and Ag's filled d levels too high, so such a compound's gap is typically 0.6 to 1.1 eV too narrow, and can close."], "caution": "Some of these results are doubtful; see the notes after them.", "structure": {"cell": {"a": 8.236, "b": 7.94, "c": 7.135, "beta": 123.92}, "sites": [["Ag", "4b", 0, 0.2085, 0], ["Cd", "2a", 0.4714, 0, 0.4702], ["Si", "2a", 0.9532, 0, 0.4617], ["Te", "2a", 0.3198, 0, 0.7367], ["S", "2a", 0.8454, 0, 0.6725], ["S", "4b", 0.3625, 0.2832, 0.2453]], "relaxed_in": "r²SCAN", "starting_structure": "a calculated one from the Open Quantum Materials Database"}, "values": {"electron_frohlich_coupling": 0.496, "electron_polaron_binding_meV": 14, "electron_polaron_mass_m_e": 0.21, "hole_frohlich_coupling": 1.07, "hole_polaron_binding_meV": 30, "hole_polaron_mass_m_e": 1.0, "mean_longitudinal_polar_phonon_meV": 28}, "ground_state": {"method": "r²SCAN", "program": "dft", "energy_above_hull_meV_per_atom": 72, "magnetic_order": "none"}, "notes_on_the_results": {"notes": ["ε∞ is 6.68 and ε₀ is 9.92, and 1/ε∞ − 1/ε₀, as a mean over directions, is 0.0487. The longitudinal polar modes that screen most lie between 14 and 63 meV. One mean stands for them only roughly.", "Electrons, at Γ: the conductivity mass is 0.19, and α uses ⟨√m⟩² = 0.19. Summed over the polar modes, α is 0.50, and with a mean phonon of 28 meV the length √(ħ/2mω) is 26.9 Å. The polaron is bound by 13.8 meV, and its mass is 0.21.", "Holes, at a point near k = (0.75, 0, −0.17): the conductivity mass is 0.78, and α uses ⟨√m⟩² = 0.92. Summed over the polar modes, α is 1.07, and with a mean phonon of 28 meV the length √(ħ/2mω) is 12.2 Å. The polaron is bound by 30.1 meV, and its mass is 1.0. With the band's anisotropy, the coupling is taken to add to the polaron's mass as α = 1.35 would in a round band. By direction and band, the masses run from about 0.38 to 2.2 or more, so one mass stands for them only roughly.", "With so narrow a calculated gap, ε∞ and a light band's mass can be far off, and the polarons' values with them."]}, "run_times": {"this_property": ["r²SCAN DFPT Γ-point phonons, permittivity and Born charges with their ground state (8 atoms, 128 k-points, 432-point k-mesh for the density and further k-points of its own for the field's response): 7 s on one H100 GPU.", "r²SCAN single point with band energies, 3 runs (8 atoms, 128 k-points): from 16 s (bands at 1 k-point) to 32 s (bands at 105 k-points) on 4 vCPUs (AMD EPYC), summing to 67 s.", "r²SCAN single point with band energies (8 atoms, 128 k-points, bands at 197 k-points): 17 s on 16 vCPUs (AMD EPYC).", "Together these used 9.0 vCPU-minutes and 7 s of an H100."]}}